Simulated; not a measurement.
{"series": "HBr splitting across the bonds of organosilicate glass (SiCOH) with CH₂ as a quarter of its bridges", "what_changes": "the bond", "about": "These values are gathered from the members' own records, and the series may have further members that aren't given here. A pair of members is compared in the methods that have both. The methods disagree on it if two put it in opposite orders, each by more than any stated margin, and it's otherwise too close to tell if one is within that margin. Signs are counted likewise. A percentage is null where the mean size is within the margin. Agreement between methods doesn't show that they're right.", "quantities": [{"quantity": "the lowest top over the free gas, in eV", "methods_and_checks": ["Plane-wave PAW DFT in VASP 6.6.1, at Γ, in periodic amorphous cells with no surface, which a learned potential quenched or annealed and DFT relaxed. The learned potential PET-MAD searched the bonds, and r²SCAN+rVV10 repeated a few. The other methods are single points at its structures. A molecule H–Y splits across a bond M–X, to give M–Y and X–H. It reacts, with no second one to help it, and energies have no zero-point term. A top is a path's highest saddle, and its barrier counts from the lowest minimum found before it, inside the film. A lowest value is among the few bonds that DFT repeated, and a typical one is a mean over about three near the potential's median. Energies over the free gas include the strain of making room in a cell of fixed volume, which a surface would spare, and which can outweigh the bonds' own energies in a dense film or for a large molecule. At a metal, Y usually ends among several cations, of which M is only one and needn't be the nearest, so a film's different bonds can give much the same products. In a silicate X may have no second Si, so that the reaction there cuts no bridge between two Si. These reactions missed our thin check against measurements: the lowest energies of reaction were about 1.1 eV (530%) too low, the measured ones lay between our lowest and typical ones, and one of three orders was wrong. In small molecules all four functionals put such tops about 0.2 eV (15%) under CCSD(T)'s, so their agreement doesn't bound the error. A typical value is also unsure by about 0.2 eV (11 to 27%), from the choice of bonds. In films with a metal, a harder search moved values by up to 0.4 eV (about half their size), and a large molecule's typical ones by far more."], "members": [{"member": "Si–C", "r²SCAN+rVV10": 0.88, "r²SCAN": 1.17, "rev-vdW-DF2": 0.9, "PBE0-D3(BJ)": 0.94}, {"member": "Si–O", "note": "M and X stay bonded.", "r²SCAN+rVV10": 0.8, "r²SCAN": 1.12, "rev-vdW-DF2": 0.75, "PBE0-D3(BJ)": 0.79}], "agreement": {"margin": 0.1, "all methods": {"on_each_member's_sign": {"agree": 2, "disagree": 0}, "on_each_pair's_order": {"agree": 0, "disagree": 0, "too_close_to_tell": 1}}, "r²SCAN against r²SCAN+rVV10": {"on_each_member's_sign": {"agree": 2, "disagree": 0}, "on_each_pair's_order": {"agree": 0, "disagree": 0, "too_close_to_tell": 1}, "mean_difference": 0.305, "mean_absolute_difference_as_percent_of_the_mean_size": 36.3, "mean_absolute_difference_in_changes_between_members_as_percent_of_their_mean_size": null}, "rev-vdW-DF2 against r²SCAN+rVV10": {"on_each_member's_sign": {"agree": 2, "disagree": 0}, "on_each_pair's_order": {"agree": 0, "disagree": 0, "too_close_to_tell": 1}, "mean_difference": -0.015, "mean_absolute_difference_as_percent_of_the_mean_size": 4.2, "mean_absolute_difference_in_changes_between_members_as_percent_of_their_mean_size": null}, "PBE0-D3(BJ) against r²SCAN+rVV10": {"on_each_member's_sign": {"agree": 2, "disagree": 0}, "on_each_pair's_order": {"agree": 0, "disagree": 0, "too_close_to_tell": 1}, "mean_difference": 0.025, "mean_absolute_difference_as_percent_of_the_mean_size": 4.2, "mean_absolute_difference_in_changes_between_members_as_percent_of_their_mean_size": null}}}, {"quantity": "the barrier at the bond with the lowest top, in eV", "methods_and_checks": ["Plane-wave PAW DFT in VASP 6.6.1, at Γ, in periodic amorphous cells with no surface, which a learned potential quenched or annealed and DFT relaxed. The learned potential PET-MAD searched the bonds, and r²SCAN+rVV10 repeated a few. The other methods are single points at its structures. A molecule H–Y splits across a bond M–X, to give M–Y and X–H. It reacts, with no second one to help it, and energies have no zero-point term. A top is a path's highest saddle, and its barrier counts from the lowest minimum found before it, inside the film. A lowest value is among the few bonds that DFT repeated, and a typical one is a mean over about three near the potential's median. Energies over the free gas include the strain of making room in a cell of fixed volume, which a surface would spare, and which can outweigh the bonds' own energies in a dense film or for a large molecule. At a metal, Y usually ends among several cations, of which M is only one and needn't be the nearest, so a film's different bonds can give much the same products. In a silicate X may have no second Si, so that the reaction there cuts no bridge between two Si. These reactions missed our thin check against measurements: the lowest energies of reaction were about 1.1 eV (530%) too low, the measured ones lay between our lowest and typical ones, and one of three orders was wrong. In small molecules all four functionals put such tops about 0.2 eV (15%) under CCSD(T)'s, so their agreement doesn't bound the error. A typical value is also unsure by about 0.2 eV (11 to 27%), from the choice of bonds. In films with a metal, a harder search moved values by up to 0.4 eV (about half their size), and a large molecule's typical ones by far more."], "members": [{"member": "Si–C", "r²SCAN+rVV10": 1.39, "r²SCAN": 1.39, "rev-vdW-DF2": 1.39, "PBE0-D3(BJ)": 1.48}, {"member": "Si–O", "note": "M and X stay bonded.", "r²SCAN+rVV10": 1.26, "r²SCAN": 1.33, "rev-vdW-DF2": 1.21, "PBE0-D3(BJ)": 1.31}], "agreement": {"margin": 0.1, "all methods": {"on_each_member's_sign": {"agree": 2, "disagree": 0}, "on_each_pair's_order": {"agree": 0, "disagree": 0, "too_close_to_tell": 1}}, "r²SCAN against r²SCAN+rVV10": {"on_each_member's_sign": {"agree": 2, "disagree": 0}, "on_each_pair's_order": {"agree": 0, "disagree": 0, "too_close_to_tell": 1}, "mean_difference": 0.035, "mean_absolute_difference_as_percent_of_the_mean_size": 2.6, "mean_absolute_difference_in_changes_between_members_as_percent_of_their_mean_size": 53.8}, "rev-vdW-DF2 against r²SCAN+rVV10": {"on_each_member's_sign": {"agree": 2, "disagree": 0}, "on_each_pair's_order": {"agree": 1, "disagree": 0}, "mean_difference": -0.025, "mean_absolute_difference_as_percent_of_the_mean_size": 1.9, "mean_absolute_difference_in_changes_between_members_as_percent_of_their_mean_size": 38.5}, "PBE0-D3(BJ) against r²SCAN+rVV10": {"on_each_member's_sign": {"agree": 2, "disagree": 0}, "on_each_pair's_order": {"agree": 1, "disagree": 0}, "mean_difference": 0.07, "mean_absolute_difference_as_percent_of_the_mean_size": 5.3, "mean_absolute_difference_in_changes_between_members_as_percent_of_their_mean_size": 30.8}}}, {"quantity": "the lowest energy of reaction, in eV", "methods_and_checks": ["Plane-wave PAW DFT in VASP 6.6.1, at Γ, in periodic amorphous cells with no surface, which a learned potential quenched or annealed and DFT relaxed. The learned potential PET-MAD searched the bonds, and r²SCAN+rVV10 repeated a few. The other methods are single points at its structures. A molecule H–Y splits across a bond M–X, to give M–Y and X–H. It reacts, with no second one to help it, and energies have no zero-point term. A top is a path's highest saddle, and its barrier counts from the lowest minimum found before it, inside the film. A lowest value is among the few bonds that DFT repeated, and a typical one is a mean over about three near the potential's median. Energies over the free gas include the strain of making room in a cell of fixed volume, which a surface would spare, and which can outweigh the bonds' own energies in a dense film or for a large molecule. At a metal, Y usually ends among several cations, of which M is only one and needn't be the nearest, so a film's different bonds can give much the same products. In a silicate X may have no second Si, so that the reaction there cuts no bridge between two Si. These reactions missed our thin check against measurements: the lowest energies of reaction were about 1.1 eV (530%) too low, the measured ones lay between our lowest and typical ones, and one of three orders was wrong. In small molecules all four functionals put such tops about 0.2 eV (15%) under CCSD(T)'s, so their agreement doesn't bound the error. A typical value is also unsure by about 0.2 eV (11 to 27%), from the choice of bonds. In films with a metal, a harder search moved values by up to 0.4 eV (about half their size), and a large molecule's typical ones by far more."], "members": [{"member": "Si–C", "r²SCAN+rVV10": -1.13, "r²SCAN": -0.87, "rev-vdW-DF2": -1.04, "PBE0-D3(BJ)": -1.2}, {"member": "Si–O", "r²SCAN+rVV10": -0.02, "r²SCAN": 0.26, "rev-vdW-DF2": -0.02, "PBE0-D3(BJ)": -0.07}], "agreement": {"margin": 0.1, "all methods": {"on_each_member's_sign": {"agree": 1, "disagree": 0, "too_close_to_tell": 1}, "on_each_pair's_order": {"agree": 1, "disagree": 0}}, "r²SCAN against r²SCAN+rVV10": {"on_each_member's_sign": {"agree": 1, "disagree": 0, "too_close_to_tell": 1}, "on_each_pair's_order": {"agree": 1, "disagree": 0}, "mean_difference": 0.27, "mean_absolute_difference_as_percent_of_the_mean_size": 47.0, "mean_absolute_difference_in_changes_between_members_as_percent_of_their_mean_size": 1.8}, "rev-vdW-DF2 against r²SCAN+rVV10": {"on_each_member's_sign": {"agree": 1, "disagree": 0, "too_close_to_tell": 1}, "on_each_pair's_order": {"agree": 1, "disagree": 0}, "mean_difference": 0.045, "mean_absolute_difference_as_percent_of_the_mean_size": 7.8, "mean_absolute_difference_in_changes_between_members_as_percent_of_their_mean_size": 8.1}, "PBE0-D3(BJ) against r²SCAN+rVV10": {"on_each_member's_sign": {"agree": 1, "disagree": 0, "too_close_to_tell": 1}, "on_each_pair's_order": {"agree": 1, "disagree": 0}, "mean_difference": -0.06, "mean_absolute_difference_as_percent_of_the_mean_size": 10.4, "mean_absolute_difference_in_changes_between_members_as_percent_of_their_mean_size": 1.8}}}, {"quantity": "a typical top over the free gas, in eV", "methods_and_checks": ["Plane-wave PAW DFT in VASP 6.6.1, at Γ, in periodic amorphous cells with no surface, which a learned potential quenched or annealed and DFT relaxed. The learned potential PET-MAD searched the bonds, and r²SCAN+rVV10 repeated a few. The other methods are single points at its structures. A molecule H–Y splits across a bond M–X, to give M–Y and X–H. It reacts, with no second one to help it, and energies have no zero-point term. A top is a path's highest saddle, and its barrier counts from the lowest minimum found before it, inside the film. A lowest value is among the few bonds that DFT repeated, and a typical one is a mean over about three near the potential's median. Energies over the free gas include the strain of making room in a cell of fixed volume, which a surface would spare, and which can outweigh the bonds' own energies in a dense film or for a large molecule. At a metal, Y usually ends among several cations, of which M is only one and needn't be the nearest, so a film's different bonds can give much the same products. In a silicate X may have no second Si, so that the reaction there cuts no bridge between two Si. These reactions missed our thin check against measurements: the lowest energies of reaction were about 1.1 eV (530%) too low, the measured ones lay between our lowest and typical ones, and one of three orders was wrong. In small molecules all four functionals put such tops about 0.2 eV (15%) under CCSD(T)'s, so their agreement doesn't bound the error. A typical value is also unsure by about 0.2 eV (11 to 27%), from the choice of bonds. In films with a metal, a harder search moved values by up to 0.4 eV (about half their size), and a large molecule's typical ones by far more."], "members": [{"member": "Si–C", "note": "It's over 3 bonds.", "r²SCAN+rVV10": 1.51, "r²SCAN": 1.8, "rev-vdW-DF2": 1.51, "PBE0-D3(BJ)": 1.54}, {"member": "Si–O", "note": "It's over 3 bonds. M and X stay bonded at 3 of them.", "r²SCAN+rVV10": 1.5, "r²SCAN": 1.82, "rev-vdW-DF2": 1.52, "PBE0-D3(BJ)": 1.48}], "agreement": {"margin": 0.1, "all methods": {"on_each_member's_sign": {"agree": 2, "disagree": 0}, "on_each_pair's_order": {"agree": 0, "disagree": 0, "too_close_to_tell": 1}}, "r²SCAN against r²SCAN+rVV10": {"on_each_member's_sign": {"agree": 2, "disagree": 0}, "on_each_pair's_order": {"agree": 0, "disagree": 0, "too_close_to_tell": 1}, "mean_difference": 0.305, "mean_absolute_difference_as_percent_of_the_mean_size": 20.3, "mean_absolute_difference_in_changes_between_members_as_percent_of_their_mean_size": null}, "rev-vdW-DF2 against r²SCAN+rVV10": {"on_each_member's_sign": {"agree": 2, "disagree": 0}, "on_each_pair's_order": {"agree": 0, "disagree": 0, "too_close_to_tell": 1}, "mean_difference": 0.01, "mean_absolute_difference_as_percent_of_the_mean_size": 0.7, "mean_absolute_difference_in_changes_between_members_as_percent_of_their_mean_size": null}, "PBE0-D3(BJ) against r²SCAN+rVV10": {"on_each_member's_sign": {"agree": 2, "disagree": 0}, "on_each_pair's_order": {"agree": 0, "disagree": 0, "too_close_to_tell": 1}, "mean_difference": 0.005, "mean_absolute_difference_as_percent_of_the_mean_size": 1.7, "mean_absolute_difference_in_changes_between_members_as_percent_of_their_mean_size": null}}}, {"quantity": "a typical barrier, in eV", "methods_and_checks": ["Plane-wave PAW DFT in VASP 6.6.1, at Γ, in periodic amorphous cells with no surface, which a learned potential quenched or annealed and DFT relaxed. The learned potential PET-MAD searched the bonds, and r²SCAN+rVV10 repeated a few. The other methods are single points at its structures. A molecule H–Y splits across a bond M–X, to give M–Y and X–H. It reacts, with no second one to help it, and energies have no zero-point term. A top is a path's highest saddle, and its barrier counts from the lowest minimum found before it, inside the film. A lowest value is among the few bonds that DFT repeated, and a typical one is a mean over about three near the potential's median. Energies over the free gas include the strain of making room in a cell of fixed volume, which a surface would spare, and which can outweigh the bonds' own energies in a dense film or for a large molecule. At a metal, Y usually ends among several cations, of which M is only one and needn't be the nearest, so a film's different bonds can give much the same products. In a silicate X may have no second Si, so that the reaction there cuts no bridge between two Si. These reactions missed our thin check against measurements: the lowest energies of reaction were about 1.1 eV (530%) too low, the measured ones lay between our lowest and typical ones, and one of three orders was wrong. In small molecules all four functionals put such tops about 0.2 eV (15%) under CCSD(T)'s, so their agreement doesn't bound the error. A typical value is also unsure by about 0.2 eV (11 to 27%), from the choice of bonds. In films with a metal, a harder search moved values by up to 0.4 eV (about half their size), and a large molecule's typical ones by far more."], "members": [{"member": "Si–C", "note": "It's over 3 bonds.", "r²SCAN+rVV10": 1.78, "r²SCAN": 1.8, "rev-vdW-DF2": 1.77, "PBE0-D3(BJ)": 1.84}, {"member": "Si–O", "note": "It's over 3 bonds. M and X stay bonded at 3 of them.", "r²SCAN+rVV10": 1.67, "r²SCAN": 1.71, "rev-vdW-DF2": 1.66, "PBE0-D3(BJ)": 1.69}], "agreement": {"margin": 0.1, "all methods": {"on_each_member's_sign": {"agree": 2, "disagree": 0}, "on_each_pair's_order": {"agree": 0, "disagree": 0, "too_close_to_tell": 1}}, "r²SCAN against r²SCAN+rVV10": {"on_each_member's_sign": {"agree": 2, "disagree": 0}, "on_each_pair's_order": {"agree": 0, "disagree": 0, "too_close_to_tell": 1}, "mean_difference": 0.03, "mean_absolute_difference_as_percent_of_the_mean_size": 1.7, "mean_absolute_difference_in_changes_between_members_as_percent_of_their_mean_size": 18.2}, "rev-vdW-DF2 against r²SCAN+rVV10": {"on_each_member's_sign": {"agree": 2, "disagree": 0}, "on_each_pair's_order": {"agree": 1, "disagree": 0}, "mean_difference": -0.01, "mean_absolute_difference_as_percent_of_the_mean_size": 0.6, "mean_absolute_difference_in_changes_between_members_as_percent_of_their_mean_size": 0.0}, "PBE0-D3(BJ) against r²SCAN+rVV10": {"on_each_member's_sign": {"agree": 2, "disagree": 0}, "on_each_pair's_order": {"agree": 1, "disagree": 0}, "mean_difference": 0.04, "mean_absolute_difference_as_percent_of_the_mean_size": 2.3, "mean_absolute_difference_in_changes_between_members_as_percent_of_their_mean_size": 36.4}}}, {"quantity": "a typical energy of reaction, in eV", "methods_and_checks": ["Plane-wave PAW DFT in VASP 6.6.1, at Γ, in periodic amorphous cells with no surface, which a learned potential quenched or annealed and DFT relaxed. The learned potential PET-MAD searched the bonds, and r²SCAN+rVV10 repeated a few. The other methods are single points at its structures. A molecule H–Y splits across a bond M–X, to give M–Y and X–H. It reacts, with no second one to help it, and energies have no zero-point term. A top is a path's highest saddle, and its barrier counts from the lowest minimum found before it, inside the film. A lowest value is among the few bonds that DFT repeated, and a typical one is a mean over about three near the potential's median. Energies over the free gas include the strain of making room in a cell of fixed volume, which a surface would spare, and which can outweigh the bonds' own energies in a dense film or for a large molecule. At a metal, Y usually ends among several cations, of which M is only one and needn't be the nearest, so a film's different bonds can give much the same products. In a silicate X may have no second Si, so that the reaction there cuts no bridge between two Si. These reactions missed our thin check against measurements: the lowest energies of reaction were about 1.1 eV (530%) too low, the measured ones lay between our lowest and typical ones, and one of three orders was wrong. In small molecules all four functionals put such tops about 0.2 eV (15%) under CCSD(T)'s, so their agreement doesn't bound the error. A typical value is also unsure by about 0.2 eV (11 to 27%), from the choice of bonds. In films with a metal, a harder search moved values by up to 0.4 eV (about half their size), and a large molecule's typical ones by far more."], "members": [{"member": "Si–C", "note": "It's over 3 bonds.", "r²SCAN+rVV10": 0.27, "r²SCAN": 0.57, "rev-vdW-DF2": 0.38, "PBE0-D3(BJ)": 0.25}, {"member": "Si–O", "note": "It's over 3 bonds. M and X stay bonded at 3 of them.", "r²SCAN+rVV10": 1.07, "r²SCAN": 1.39, "rev-vdW-DF2": 1.05, "PBE0-D3(BJ)": 1.03}], "agreement": {"margin": 0.1, "all methods": {"on_each_member's_sign": {"agree": 2, "disagree": 0}, "on_each_pair's_order": {"agree": 1, "disagree": 0}}, "r²SCAN against r²SCAN+rVV10": {"on_each_member's_sign": {"agree": 2, "disagree": 0}, "on_each_pair's_order": {"agree": 1, "disagree": 0}, "mean_difference": 0.31, "mean_absolute_difference_as_percent_of_the_mean_size": 46.3, "mean_absolute_difference_in_changes_between_members_as_percent_of_their_mean_size": 2.5}, "rev-vdW-DF2 against r²SCAN+rVV10": {"on_each_member's_sign": {"agree": 2, "disagree": 0}, "on_each_pair's_order": {"agree": 1, "disagree": 0}, "mean_difference": 0.045, "mean_absolute_difference_as_percent_of_the_mean_size": 9.7, "mean_absolute_difference_in_changes_between_members_as_percent_of_their_mean_size": 16.2}, "PBE0-D3(BJ) against r²SCAN+rVV10": {"on_each_member's_sign": {"agree": 2, "disagree": 0}, "on_each_pair's_order": {"agree": 1, "disagree": 0}, "mean_difference": -0.03, "mean_absolute_difference_as_percent_of_the_mean_size": 4.5, "mean_absolute_difference_in_changes_between_members_as_percent_of_their_mean_size": 2.5}}}]}